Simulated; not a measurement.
{"formula": "C30H40CoN6", "space_group": "P-1", "property": "Bader charges", "method": {"name": "r²SCAN+rVV10, with Bader's analysis of the density", "program": "our DFT code", "known_error": "In our tests on over 100 crystals, our DFT code's and VASP's mean charges of an element differed by 0.01 e in the median, and by about 0.3 e at most, in perchlorates, where our DFT code's match a calculation with all the electrons."}, "notes": ["Sites are numbered by element in the order of the structure's list, and are given only where an element's atoms differ by 0.05 e or more.", "A Bader charge is not an oxidation state: in a salt it's usually smaller, and in an alloy it also counts how the atoms share the space.", "Our own script averages the atoms' charges, and gives any maximum of the density on a bond between two like atoms of a non-metal or metalloid to those atoms.", "The remaining notes are on the crystal's structure and ground state.", "Without a U, the gap in r²SCAN+rVV10 of a compound with moments on an open d shell can be several times too narrow.", "r²SCAN+rVV10 can choose the wrong magnetic order, or give one to a crystal that really has none."], "caution": "The crystal's structure or ground state is in some doubt; see the notes after the results.", "structure": {"cell": {"a": 8.317, "b": 8.553, "c": 10.624, "alpha": 112.76, "beta": 97.89, "gamma": 98.02}, "sites": [["N", "2i", 0.0677, 0.8794, 0.8373], ["N", "2i", 0.1235, 0.8933, 0.0871], ["N", "2i", 0.3835, 0.7062, 0.922], ["H", "2i", 0.0182, 0.356, 0.4742], ["H", "2i", 0.0483, 0.3421, 0.7618], ["H", "2i", 0.0022, 0.4813, 0.1071], ["H", "2i", 0.0055, 0.483, 0.273], ["H", "2i", 0.0964, 0.0246, 0.4223], ["H", "2i", 0.134, 0.8085, 0.5262], ["H", "2i", 0.1437, 0.797, 0.8404], ["H", "2i", 0.1836, 0.6941, 0.6289], ["H", "2i", 0.1957, 0.8167, 0.0326], ["H", "2i", 0.2272, 0.2438, 0.0238], ["H", "2i", 0.2765, 0.4454, 0.661], ["H", "2i", 0.2858, 0.2258, 0.8654], ["H", "2i", 0.305, 0.4351, 1.0016], ["H", "2i", 0.2902, 0.4515, 0.3116], ["H", "2i", 0.3124, 0.3454, 0.4909], ["H", "2i", 0.3195, 0.1258, 0.6256], ["H", "2i", 0.3966, 0.12, 0.2622], ["H", "2i", 0.4283, 0.5556, 0.6062], ["H", "2i", 0.4332, 0.8407, 0.6019], ["H", "2i", 0.4191, 0.947, 0.7778], ["Co", "1a", 0, 0, 0], ["C", "2i", 0.0303, 0.8776, 0.7113], ["C", "2i", 0.0334, 0.5657, 0.219], ["C", "2i", 0.069, 0.0156, 0.3168], ["C", "2i", 0.087, 0.7496, 0.5923], ["C", "2i", 0.1451, 0.9086, 0.2178], ["C", "2i", 0.2133, 0.6556, 0.2649], ["C", "2i", 0.2661, 0.8167, 0.2617], ["C", "2i", 0.316, 0.3016, 0.9783], ["C", "2i", 0.3315, 0.5763, 0.3088], ["C", "2i", 0.373, 0.4287, 0.5996], ["C", "2i", 0.4356, 0.8951, 0.2992], ["C", "2i", 0.4506, 0.1881, 0.6574], ["C", "2i", 0.4829, 0.2975, 0.034], ["C", "2i", 0.4972, 0.0661, 0.295], ["C", "2i", 0.4999, 0.3471, 0.6513]], "relaxed_in": "r²SCAN+rVV10", "starting_structure": "a measured one from the Crystallography Open Database"}, "values": {"mean_charges_e": {"N": -1.29, "H": 0.07, "Co": 1.06, "C": 0.12}, "charges_of_unlike_sites_e": {"N1": -1.26, "N2": -1.26, "N3": -1.35, "H1": 0.03, "H2": 0.02, "H3": 0.03, "H4": 0.02, "H5": 0.02, "H6": 0.03, "H7": 0.4, "H8": 0.03, "H9": 0.41, "H10": 0.11, "H11": 0.03, "H12": 0.09, "H13": 0.1, "H14": 0.03, "H15": 0.02, "H16": 0.02, "H17": 0.03, "H18": 0.02, "H19": 0.03, "H20": 0.03, "C1": 0.58, "C2": -0.02, "C3": -0.05, "C4": -0.03, "C5": 0.58, "C6": -0.02, "C7": -0.04, "C8": 0.05, "C9": -0.05, "C10": -0.02, "C11": -0.01, "C12": -0.05, "C13": 0.96, "C14": -0.02, "C15": -0.01}, "mean_basin_volumes_Å3": {"N": 17.3, "H": 6.4, "Co": 12.6, "C": 9.9}}, "ground_state": {"method": "r²SCAN+rVV10", "program": "our DFT code", "energy_above_hull_meV_per_atom": 121, "magnetic_order": "ferromagnetic", "kind_of_order_is_decided_in_this_method": false}, "notes_on_the_results": {"notes": ["The remaining notes are on the crystal's structure and ground state.", "Its volume ends 7% smaller than in the measured structure from which it began. The calculation leaves out thermal and zero-point expansion.", "The magnetic order is undecided, since the lowest states are too close to rank with confidence. The spins lie 8.3 Å or more apart and hardly couple, so they would be paramagnetic at all but the lowest temperatures."]}, "run_times": {"this_property": ["Our DFT code, r²SCAN+rVV10 single point with Bader charges (77 atoms, 72 k-points, spin-polarised): 4.7 min on 16 vCPUs (Intel Xeon)."]}}